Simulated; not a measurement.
{"formula": "CsBi2", "space_group": "Fd-3m", "property": "sound speeds, the Debye temperature, and rough estimates of the thermal conductivity", "method": {"name": "Christoffel's equation for sound, starting from the crystal as relaxed in PBEsol", "program": "dft", "run_in": "PBEsol", "by_quantity": ["Debye temperature, longitudinal speed of sound, transverse speed of sound: PBEsol, from the elastic constants"], "in_general": "The elastic constants, from strained cells in the ground state's own method, give the speeds and the Debye temperature. Cahill's model gives the conductivity of a glass, and Slack's formula a rough one for the crystal, with no scattering calculated and the anharmonicity guessed from Poisson's ratio. In our test on 51 measured crystals, with r²SCAN's elastic constants, Slack's was typically off by a factor of 2.6, either way. The ground state's own program gives the stresses. Our own scripts fit the elastic constants to them, and apply the published formulas."}, "structure": {"origin_choice": 2, "cell": {"a": 9.626}, "sites": [["Cs", "8a", 0.125, 0.125, 0.125], ["Bi", "16d", 0.5, 0.5, 0.5]], "relaxed_in": "PBEsol", "starting_structure": "a calculated one from the Materials Project"}, "values": {"longitudinal_sound_speed_of_a_polycrystal_in_km/s": 2.4, "shear_sound_speed_of_a_polycrystal_in_km/s": 1.2, "Debye_mean_of_the_sound_speeds_in_km/s": 1.35, "highest_sound_speed_in_any_direction_in_km/s": 2.47, "lowest_sound_speed_in_any_direction_in_km/s": 1.14, "acoustic_impedance_of_a_polycrystal_in_MRayl": 19.7, "Debye_temperature_from_the_elastic_constants_in_K": 120, "least_lattice_thermal_conductivity_at_300_K_by_Cahill's_model_in_W/(m_K)": 0.24, "lattice_thermal_conductivity_at_300_K_by_Slack's_formula_in_W/(m_K)": null}, "notes_on_the_results": {"notes": ["Sound, from the elastic constants by the DFT code's PBEsol: in a polycrystal 2.40 km/s lengthwise and 1.20 in shear, from a bulk modulus of 31.6 GPa, a shear modulus of 11.8 GPa and a density of 8.20 g/cm³. Its acoustic impedance is 19.7 MRayl.", "The three waves' speeds in km/s are 2.47, 1.14 and 1.14 along a. Over all directions they range from 1.14 to 2.47.", "Debye temperature: 120 K, from a mean speed of 1.35 km/s, which is over the single crystal's directions and weights the slowest waves most.", "Cahill's model gives 0.24 W/(m K) at 300 K for the conductivity that its lattice would have as a glass, which is roughly the least that it could have.", "In PBEsol it is a metal, whose electrons carry and scatter heat, so Slack's estimate is left out."]}, "run_times": {"this_calculation": ["PBEsol relaxation in a fixed cell for the elastic constants, 2 runs (6 atoms, 10×10×10 k-mesh, 3 steps): 15 to 20 s each on 16 vCPUs (AMD EPYC)."]}}